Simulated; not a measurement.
{"material": "amorphous Ge₁₇Si₁₄Sb₅Te₆₄", "family": "selector and phase-change alloys", "design": {"base": "Te", "second": "Sb", "second_percent": 5, "third": "Ge", "third_percent": 17, "fourth": "Si", "fourth_percent": 14}, "nominal_atomic_percent": {"Ge": 17.0, "Sb": 5.0, "Si": 14.0, "Te": 64.0}, "method": "A learned potential (a NEP) cooled 6 melts of about 100 atoms (starting temperature 1200 K) at 0.7 K/ps, under 0.3 GPa, and another, PET-MAD, annealed them. r²SCAN+rVV10 then relaxed each glass's atoms and volume at 0 K. The melts were cooled under a load, which was chosen to bring six trial glasses near their measured densities. So fast a quench leaves more disorder than a real glass has, and the composition may really crystallise or unmix. VASP then calculated the cells in r²SCAN+rVV10 at one k-point, without spin. A cell counts as relaxed if no force is over 0.15 eV/Å. A learned potential proposes how the ions follow a strain or a field, and directions in which it slides are pinned. That can leave one cell's modulus a fifth too high. The moduli are Voigt's averages, an upper bound. Neighbours are counted within 0.4 Å of the sum of their covalent radii but not across four-membered rings, and their means are over the atoms. The mean bond length averages each kind of bond's median. The formation energy is from the elements' crystals and molecules, whose runs had their own cutoff and k-meshes, with no correction. The electrons' responses are plain r²SCAN's. The spectrum is of independent electrons on a finer mesh, with the empty bands raised by HSE06's shift. Tauc's line is fitted where α is 100,000 to 400,000 per cm. The index is at 1550 nm, from that spectrum alone. The index leaves out the defects' absorption, below the Tauc gap or under 0.25 eV in r²SCAN. A nearly gapless cell's index can be a fifth from the others'.", "check_against_measurements": {"summary": "Against measurements on chalcogenide films and glasses, this method's mean error, and its root-mean-square error in a change, were: density 3% low and 4% (32 cases, and 1 with no value); Young's modulus 14% low and 20% (32 cases); index 7% high and 11% (18 cases); dielectric constant κ 4% high and 24% (8 cases, and 2 with no value); Tauc gap 22% low and 29% (27 cases). Over amorphous materials of all sorts, they were 1% high and 2% for 50 bond lengths, and 1% high and 13% for 53 coordination numbers. Between like materials the Tauc gap did no better than predicting no change. There were too few cases to judge dielectric constant κ. No formation energy or thermal conductivity was compared.", "properties": {"density": {"bar": "met", "least_change_taken_as_resolved": "10%"}, "Young's modulus": {"bar": "missed, with an error in a change of 20%, against a bar of 13% and 44% for predicting no change", "least_change_taken_as_resolved": "22%"}, "refractive index": {"bar": "missed, with an error in a change of 11%, against a bar of 3.5% and 22% for predicting no change", "least_change_taken_as_resolved": "13%"}, "mean bond length": {"bar": "missed, with an error in a change of 2.7% among films, against a bar of 2% and 22% for predicting no change", "least_change_taken_as_resolved": "4%"}, "mean coordination number": {"bar": "missed, with an error in a change of 13% (15% among films), against a bar of 10% and 69% for predicting no change", "least_change_taken_as_resolved": "17%"}}, "failed": {"Tauc gap, between like materials": "an error in a change of 29%, against a bar of 9% and 24% for predicting no change"}}, "remarks": ["Tauc's line is fitted to the cells' mean r²SCAN spectrum of independent electrons, raised by that much, where α is 100,000 to 400,000 cm⁻¹."], "density_g_per_cm3": {"mean": 5.005, "standard_error": 0.023, "cells": 6}, "youngs_modulus_gpa": {"mean": 18.802, "standard_error": 0.533, "cells": 6}, "refractive_index": {"mean": 3.766, "standard_error": 0.091, "cells": 4}, "static_dielectric_constant": {"mean": 18.997, "standard_error": 0.985, "cells": 3}, "tauc_gap_ev": {"mean": 0.797, "standard_error": 0.034, "cells": 4}, "mean_coordination": {"mean": 2.687, "standard_error": 0.016, "cells": 6}, "mean_bond_length_angstrom": {"mean": 2.644, "standard_error": 0.004, "cells": 6}, "formation_energy_ev_per_atom": {"mean": 0.03, "standard_error": 0.003, "cells": 6}, "reuss_lower_bound_on_youngs_modulus_gpa": 15.425, "neighbours": {"Ge": {"Ge": {"number": 0.275, "median_distance_angstrom": 2.516}, "Sb": {"number": 0.059, "median_distance_angstrom": 2.732}, "Si": {"number": 0.059, "median_distance_angstrom": 2.46}, "Te": {"number": 3.098, "median_distance_angstrom": 2.669}}, "Sb": {"Ge": {"number": 0.2, "median_distance_angstrom": 2.732}, "Te": {"number": 2.933, "median_distance_angstrom": 2.881}}, "Si": {"Ge": {"number": 0.071, "median_distance_angstrom": 2.46}, "Si": {"number": 0.286, "median_distance_angstrom": 2.362}, "Te": {"number": 3.643, "median_distance_angstrom": 2.529}}, "Te": {"Ge": {"number": 0.823, "median_distance_angstrom": 2.669}, "Sb": {"number": 0.229, "median_distance_angstrom": 2.881}, "Si": {"number": 0.797, "median_distance_angstrom": 2.529}, "Te": {"number": 0.302, "median_distance_angstrom": 2.846}}}, "spectrum": {"note": "Near and below the gap it includes the defect states that so fast a quench leaves.", "photon_energy_ev": [0.3, 0.8, 1.3, 1.8, 2.3, 2.8, 3.3, 3.8], "epsilon_2": [0.0, 1.839, 4.029, 7.9, 10.475, 11.795, 12.049, 11.44]}, "notes_on_the_results": {"remarks": ["Cell 1 gave no response to a field. Its gap in r²SCAN is under 0.25 eV, which is too narrow for a finite field.", "HSE06's highest filled and lowest empty levels at Γ, which may be a defect's, lie 0.10, 1.05, 0.99, 0.77 eV apart in the cells. It puts the six levels on each side of the gap 0.34 eV further apart, on average, than r²SCAN does.", "The cells' own indices are 3.954, 3.501, 3.777, 3.855, and those cells' mean density is 5.002 g/cm³.", "These cells' mean spectrum absorbs at the index's wavelength (α is about 20,000 cm⁻¹), so that figure is the real part."]}, "run_times": ["melt and quench on a learned NEP in LAMMPS, and an anneal on PET-MAD-S 1.6, 6 runs (98 to 102 atoms): 632 to 707 s each on 4 vCPUs (Intel Xeon).", "r²SCAN+rVV10 relaxation in VASP, 6 runs (98 to 102 atoms): 460 to 1,828 s each on 16 vCPUs (AMD EPYC, Intel Xeon).", "r²SCAN response to a field in VASP, with no result: 81 s on 16 vCPUs (Intel Xeon).", "r²SCAN+rVV10 elastic constants in VASP, 6 runs (98 to 102 atoms): 1,079 to 1,753 s each on 16 vCPUs (AMD EPYC, Intel Xeon).", "HSE06 levels in VASP, 4 runs (98 to 102 atoms): 201 to 424 s each on 16 vCPUs (AMD EPYC, Intel Xeon).", "r²SCAN optical spectrum in VASP, 4 runs (98 to 102 atoms): 471 to 781 s each on 16 vCPUs (AMD EPYC, Intel Xeon).", "r²SCAN response to a field in VASP, 3 runs (98 to 102 atoms): 2,930 to 3,019 s each on 16 vCPUs (AMD EPYC).", "r²SCAN+rVV10 force constants in VASP, 3 runs (98 to 102 atoms): 576 to 767 s each on 16 vCPUs (AMD EPYC)."]}